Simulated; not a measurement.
{"formula": "Mn3SnCl8", "space_group": "R-3m", "property": "magnetic ordering temperature, exchange couplings and magnons", "method": {"name": "r²SCAN+U+rVV10 (U = 1.7 eV on Mn) fit to collinear orders' energies, with a classical Monte Carlo", "program": "The DFT code and UppASD 6.0.2", "known_error": "On oxides and fluorides with a U it was mostly too low, and came within a quarter of the measured ordering temperature for 7 of 9 in our first test but only 1 of 11 in a second, where it gave 0.1 to 2 times the measured one, and it was far too high for a ferromagnetic iodide."}, "notes": ["These values belong to the calculated collinear order, which may well not be the real one, and another order would have others.", "The couplings are from the energies of collinear orders, with the relaxed crystal held. 14 runs were made, in cells of up to 24 atoms. The k-meshes have 18 to 36 points.", "The magnons are from linear spin-wave theory without anisotropy.", "The Curie–Weiss temperature is much rougher than an ordering temperature, and can have the wrong sign where couplings compete.", "A coupling's neighbours are the number of such pairs that an atom of its first site has, on average.", "With the same couplings, quantum spins S would have mean-field and Curie–Weiss temperatures (S + 1)/S times as large as these classical ones.", "With a U the couplings and magnons may still be too strong. Classical spins order too low, which can hide that in the temperature.", "The values leave out spin–orbit coupling.", "The remaining notes are on the crystal's structure and ground state.", "In our tests on five chlorides and bromides, the gap in r²SCAN with a U was up to 1.5 eV too narrow.", "r²SCAN+U+rVV10 can choose the wrong magnetic order, or give one to a crystal that really has none."], "caution": "The crystal's structure or ground state is in some doubt; see the notes after the results.", "structure": {"cell": {"a": 7.689, "c": 17.307}, "sites": [["Mn", "9d", 0.5, 0, 0.5], ["Sn", "3b", 0, 0, 0.5], ["Cl", "6c", 0, 0, 0.2467], ["Cl", "18h", 0.1521, 0.8479, 0.0856]], "relaxed_in": "r²SCAN+U+rVV10 (U = 1.7 eV on Mn)", "starting_structure": "a calculated one from the Alexandria database"}, "values": {"neel_temperature_K": 7.4, "mean_field_temperature_K": 13, "curie_weiss_temperature_K": 8.7, "model_keeps_the_order": true, "magnon_bandwidth_meV": 2.2, "fastest_magnon_speed_km_per_s": 0.18, "mean_spins_with_what_they_induce_μB": {"Mn": 5.0}, "chief_couplings": [{"pair": "Mn–Mn", "distance_Å": 3.84, "neighbours": 4, "spins": "parallel", "J_meV": 0.83}, {"pair": "Mn–Mn", "distance_Å": 7.28, "neighbours": 2, "spins": "opposed", "J_meV": -0.14}, {"pair": "Mn–Mn", "distance_Å": 7.28, "neighbours": 4, "spins": "opposed", "J_meV": -0.06}, {"pair": "Mn–Mn", "distance_Å": 7.69, "neighbours": 4, "spins": "parallel", "J_meV": -0.14}]}, "ground_state": {"method": "r²SCAN+U+rVV10", "program": "dft", "energy_above_hull_meV_per_atom": 47, "magnetic_order": "antiferromagnetic", "kind_of_order_is_decided_in_this_method": false}, "notes_on_the_results": {"notes": ["They are fitted to E = −Σ J e·e over pairs of unit vectors, so a positive J favours parallel spins. There are 7 couplings, out to 7.7 Å, which take in those of longer bonds. Of the couplings, 3 are too small to tell from none, and taken as none. The fit misses the energies by 0.02 meV per spin, where those energies span 2.7 meV per spin.", "All of one atom's couplings add up to: Mn +3.27 meV. In such a sum each counts as positive where it favours this order. In the model, parallel spins lie 0.51 meV per spin above this order, with the structure held.", "In the model this order is stable against every small turn, so no spiral, canting or other order lies lower.", "The remaining notes are on the crystal's structure and ground state.", "The crystal's relaxation began in space group C2/m with 12 atoms in the primitive cell, and ended within 0.03 Å of the higher symmetry of space group R-3m.", "The magnetic order is undecided, since the lowest states are too close to rank with confidence.", "The gap depends on the order: in r²SCAN+U+rVV10 and on the same k-points, another state, with a net moment of 15.0 μB per formula unit, has a gap that is 0.10 eV narrower."]}, "run_times": {"this_property": ["r²SCAN+U+rVV10 single point, 13 runs (spin-polarised): from 7 s (12 atoms, 36 k-points) to 15 s (24 atoms, 18 k-points) on 16 vCPUs (Intel Xeon), summing to 2.6 min.", "r²SCAN+U+rVV10 single point (12 atoms, 36 k-points, spin-polarised): 25 s on 4 vCPUs (Intel Xeon).", "UppASD, classical Heisenberg Monte Carlo temperature scan with the model's ground state and spin waves (6 spins and 42 couplings per cell, supercells of some thousands of spins): 25 s on 16 vCPUs (AMD EPYC).", "Together these used 49 vCPU-minutes."]}}